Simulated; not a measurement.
{"formula": "SiAs4Se8", "space_group": "F-43m", "property": "point defect", "of": {"defect": "N on Se's site", "site": ["Se", "16e", 0.1207, 0.1207, 0.1207]}, "method": {"name": "r²SCAN+rVV10 supercell at one k-point, searched from several starting structures in PBEsol, corrected for its size, and set against HSE06's band edges", "program": "VASP 6.6.1, with our DFT code for the band edges and the permittivity, and pydefect 0.10.1 for the correction", "known_error": "Twenty-four acceptors' levels were 0.26 eV from measured ones on average, and mostly too deep; formation energies were 0.5 eV off for Schottky and Frenkel pairs, nearly all in halides, and a like calculation of neutral oxygen vacancies was 0.8 eV off."}, "notes": ["Charges from +1 to −1 were calculated, in a supercell of 52 atoms whose images lie 10.9 Å apart. There, at one mean-value k-point, away from Γ, VASP relaxed eleven defect structures with PBEsol, and then, with r²SCAN+rVV10, the best at each charge that the defect held. A relaxation stops, often at its first step in the second functional, once it is predicted to gain under 4 meV more in the first or 8 meV in the second, and that gain is counted. One that runs out of steps may have up to 50 meV left. The size correction (after Kumagai and Oba) uses a static permittivity of 28. Of two sites it is on the one that is lowest at a charge of −1, by 0.16 eV in PBEsol. Its other charges were started only there, and on another site its levels may differ.", "N₂ is taken as no richer than at 1000 K and 1 bar, and all else is at 0 K.", "Only the nearest neighbours are listed, so longer bonds may be left out."], "caution": "Some of these results are doubtful; see the notes after them.", "structure": {"cell": {"a": 10.911}, "sites": [["Si", "4a", 0, 0, 0], ["As", "16e", 0.3853, 0.3853, 0.3853], ["Se", "16e", 0.1207, 0.1207, 0.1207], ["Se", "16e", 0.6193, 0.6193, 0.6193]], "relaxed_in": "r²SCAN+rVV10", "starting_structure": "a calculated one from the Open Quantum Materials Database"}, "values": {"host_band_gap_eV": 1.03, "stable_charges": [0, -1], "transition_levels": [{"charges": "0/-1", "above_valence_band_eV": 0.01, "below_conduction_band_eV": 1.02, "kind": "shallow acceptor"}], "formation_energy_with_fermi_level_at_valence_band_top_eV": {"+1": 3.32, "0": 2.63, "-1": 2.64}, "formation_energy_with_fermi_level_in_mid_gap_eV": 2.13, "growth_for_these_energies": {"favours_the_defect": "most", "chemical_potentials_from_elements_at_0_K_eV": {"N": -1.22, "Se": 0.0}, "in_equilibrium_with": ["the phases into which the crystal would decompose, in its place", "elemental Se", "solid SiSe₂ (structure by analogy)", "solid Si₃N₄ from the Materials Project"]}}, "ground_state": {"method": "r²SCAN+rVV10", "program": "our DFT code", "energy_above_hull_meV_per_atom": 49, "magnetic_order": "none"}, "notes_on_the_results": {"notes": ["Aligned by the mean electrostatic potential, HSE06's valence-band top lies 0.15 eV below r²SCAN+rVV10's, and its conduction-band bottom 0.18 eV above r²SCAN+rVV10's, whose gap is 0.69 eV with the supercell's settings. Unless it is said below, a deep level stays put while those edges move, so its depth changes by that edge's shift.", "The level (0/−1) is shallow: no deeper state of its hole was found by a search that began in PBEsol, and a hydrogen-like model with a calculated band mass of 0.57 free-electron masses binds it by roughly 0.01 eV. No positive state was found to be stable in the gap (though the crossing (+1/−1) lies only 0.34 eV inside the valence band).", "At a charge of −1, it has 1 Si at 1.68 Å and 1 As at 1.74 Å, where Se had 1 Si at 2.28 Å, and lies 0.4 Å off the site, and one As atom has moved 1.0 Å towards the defect's site.", "At a charge of +1 it or the atoms near it can rearrange, but the best such structure that was found misses being stable by 0.69 eV where it comes nearest: it has 1 Si at 1.71 Å, 1 As at 1.83 Å and 1 Se at 2.00 Å, where Se had 1 Si at 2.28 Å, and lies 1.7 Å off the site, and one As atom has moved 1.2 Å towards the defect's site.", "These energies put the crystal 49 meV per atom above its competing phases of other formulas, so it is taken as level with them, which narrows the chemical potentials' range or fixes them.", "The remaining notes are on the crystal's structure and ground state.", "At its size, the gap in r²SCAN+rVV10 is typically 20 to 40% too narrow, by our tests, and can be under half the real one."]}, "run_times": {"this_property": ["Our DFT code, r²SCAN single point, 2 runs (13 atoms): 17 s (5×5×5 k-mesh) and 18 s (3×3×3 k-mesh) on 4 vCPUs (Intel Xeon Platinum 8259CL).", "Our DFT code, r²SCAN single point with band energies, 2 runs (13 atoms, 4×4×4 k-mesh): 17 s (bands at 21 k-points) and 30 s (bands at 34 k-points) on 4 vCPUs.", "Our DFT code, HSE06 single point (13 atoms, 4×4×4 k-mesh): 64 s on 16 vCPUs (AMD EPYC).", "Our DFT code, r²SCAN single point with band energies (13 atoms, 4×4×4 k-mesh, bands at 4 k-points): 14 s on 4 vCPUs (AMD EPYC).", "Our DFT code, r²SCAN DFPT Γ-point phonons, permittivity and Born charges with their ground state (13 atoms, 4×4×4 k-mesh, 6×6×6 k-mesh for the density and further k-points of its own for the field's response): 80 s on 16 vCPUs (AMD EPYC).", "pydefect, finite-size charge corrections, 17 runs: 2 to 3 s each on 4 vCPUs (AMD EPYC), summing to 37 s.", "Its runs, timed or not, include those on the perfect crystal, and any on an element, but not those behind its hull of competing phases."]}}